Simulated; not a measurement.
{"formula": "Mg2CoSn2", "space_group": "P2_1/m", "property": "magnetic ground state among collinear orders", "method": {"name": "r²SCAN", "program": "dft", "known_error": "On metals of V to Ni other than oxides and halides in our tests, it told rightly whether a magnet has a net moment or is an antiferromagnet in 82 of 96, made strong magnets' net moments 14% too large on average, and gave moments to 13 of 22 that have no magnetic order. Its competing phases and elements may have used any of our builds. Put on one zero, their energies agreed within 0.13 meV per atom in nine of ten, but about one magnetic run in fifty ended in another state."}, "notes": ["The moments are spins alone, and a site's is that within a sphere whose radius is about 0.4 of its atom's shortest bond.", "The values with spin–orbit coupling rest on a further run, with no atom moved and the spins started along c. All the others leave it out.", "r²SCAN puts the magnetic metals Cr, Fe and Co too low in energy beside many of their compounds, so one that has been made can seem unstable, most of all where that element is among its competing phases. r²SCAN puts grey tin, the reference for Sn, about 0.1 eV per atom too far below white tin, the metal (against the real difference in Mehl et al., arXiv:2010.07168). So a metal's formation energy can be about 0.1 eV too high for each Sn atom, as our fit to measured intermetallics also finds, with a wide scatter. That changes its energy above the hull only where elemental Sn is a competing phase.", "Plain r²SCAN's moments in the antiferromagnetic metals that we tested were about right where the measured ones are large, but 1 to 2 μB too high where those are about 2 μB or less. Plain r²SCAN also gives moments, small or large, to many metals that have no magnetic order."], "caution": "Some of these results are doubtful; see the notes after them.", "values": {"magnetic_order": "antiferromagnetic", "kind_of_order_is_decided_in_this_method": true, "net_moment_μB_per_formula_unit": 0.0, "site_moments_μB": {"Co": [0.39, -0.39]}, "with_spin_orbit": {"sizes_of_spin_moments_μB": {"Co": 0.31}}, "without_it_on_the_same_k_points": {"sizes_of_spin_moments_μB": {"Co": 0.32}}}, "structure": {"cell": {"a": 5.935, "b": 4.239, "c": 8.404, "beta": 95.86}, "sites": [["Mg", "2e", 0.1417, 0.25, 0.1275], ["Mg", "2e", 0.2511, 0.25, 0.6401], ["Co", "2e", 0.4775, 0.25, 0.3775], ["Sn", "2e", 0.6334, 0.25, 0.1049], ["Sn", "2e", 0.7576, 0.25, 0.6248]], "relaxed_in": "r²SCAN", "starting_structure": "a guess, made by putting other elements into a known structure and scaling its cell"}, "ground_state": {"method": "r²SCAN", "program": "dft", "energy_above_hull_meV_per_atom": 110}, "notes_on_the_results": {"notes": ["By their coarse meshes of k-points, the list's energies can be several meV off.", "The crystal's relaxation began in space group C2/m with 10 atoms in the primitive cell, and didn't keep that symmetry.", "Spins are opposed in half of the Co–Co pairs at 2.95 Å and in all at 4.24 Å. The spins form (011) layers 1.0 to 2.8 Å apart, two up and two down. DFT often gives a metal weak moments that the real one lacks, so this one's may not be real.", "This is the lowest state found from 27 collinear starts. The list's distances and energies, per Co, are from rougher runs with fewer k-points, on one structure from earlier in the search, far from the final one. With the two compared states relaxed and with the full k-points, this state lies 223 meV per Co below parallel spins. The order that is lowest in the list ends 278 meV per Co above this one. The list leaves out further states, from −17.0 up.", "This order ends lower than in the list, after a relaxation that strains the crystal by up to 27.2% and shifts atoms by up to 0.81 Å.", "This order's structure is far from that of the state with which it's compared, and no relaxation from it ended with parallel spins, so their difference needn't be a coupling of the spins."]}}